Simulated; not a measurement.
{"formula": "Ca2Ga2SiO6(OH)2", "space_group": "I-42m", "property": "spin–orbit splittings at the band edges", "method": {"name": "r²SCAN with spin–orbit coupling", "program": "dft", "known_error": "In our tests on 11 semiconductors with no atom heavier than tellurium, r²SCAN's split-off energies were typically 5% under the measured ones (in Carrier and Wei, arXiv:cond-mat/0403409), while its gaps are usually too narrow, and its spin splittings have had only one test against measurement (Sakano et al., arXiv:1205.3005)."}, "notes": ["The bands, and so the gap, were made self-consistent with spin–orbit coupling, with no atom moved.", "Coordinates of k are in the reciprocal axes of the conventional cell.", "The remaining notes are on the crystal's structure and ground state.", "The gap in r²SCAN is typically 20 to 30% too narrow, by our tests."], "structure": {"cell": {"a": 8.935, "c": 8.91}, "sites": [["Ca", "8i", 0.1399, 0.1399, 0.3576], ["Ga", "8f", 0.2559, 0, 0], ["H", "8i", 0.1845, 0.1845, 0.6591], ["Si", "4d", 0, 0.5, 0.25], ["O", "8i", 0.1145, 0.1145, 0.6172], ["O", "8i", 0.1497, 0.1497, 0.0896], ["O", "16j", 0.0867, 0.3763, 0.8536]], "relaxed_in": "r²SCAN", "starting_structure": "a calculated one from the Materials Project"}, "values": {"r²SCAN_gap_without_the_coupling_eV": 4.36, "r²SCAN_gap_with_the_coupling_eV": 4.36, "valence_top_at": "near k = (0.33, 0, 0)", "conduction_bottom_at": "Γ", "valence_spin_splitting_meV": 3, "conduction_spin_splitting_meV": 0, "conduction_spin_splitting_coefficient_α_eV_Å": "under 0.05"}, "ground_state": {"method": "r²SCAN", "program": "dft", "energy_above_hull_meV_per_atom": 0, "magnetic_order": "none"}, "notes_on_the_results": {"notes": ["Without the coupling, neither edge is a threefold level that lies clear of the other bands, so no split-off energy is given.", "Spins at the valence edge: the band's two branches lie 2.9 meV apart. The edge is a valley away from the k-points at which time reversal makes them meet, so it has no linear coefficient.", "Spins at the conduction edge: the band's two branches lie within 1 meV of each other. Near Γ they have no splitting that is linear in k, or one with a coefficient under 0.05 eV Å.", "The remaining notes are on the crystal's structure and ground state.", "The crystal's relaxation began in space group I-4 with 30 atoms in the primitive cell, and ended within 0.03 Å of the higher symmetry of space group I-42m."]}, "run_times": {"this_property": ["r²SCAN+SOC single point with band energies (30 atoms, 3×3×3 k-mesh, with a search for the band edges over many further k-points): 71 s on 16 vCPUs (AMD EPYC)."]}}